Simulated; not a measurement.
{"title": "A matched pair for the selective deposition of Ru: Ru(EtCp)₂, with CF₃C₂H₄SH as the inhibitor, on Ru(0001) and on SiOCH", "precursor": "Ru(EtCp)₂ [bis(ethylcyclopentadienyl)ruthenium]", "inhibitor": "CF₃C₂H₄SH [3,3,3-trifluoropropanethiol]", "series": ["Selective deposition: Ru(EtCp)₂ [bis(ethylcyclopentadienyl)ruthenium], after each inhibitor, on two surfaces. The first is bare Ru(0001), and the second is methylated amorphous SiO₂ (a model of SiOCH), with 2.8 Si–CH₃ and 1.4 OH per nm²"], "method": "Plane-wave PAW DFT, on periodic slabs. Learned potentials quenched any glass and proposed the poses and paths, and r²SCAN+rVV10 refined the lowest, so it gives the structures, bond lengths and charges. The other functionals' energies are single points on those structures, with hybrids only where the slab has a gap. A lower pose or path may exist, and only a few sorts of first reaction were searched. On a layer those were up to three sorts at what is left of the surface, and one attack on the inhibitor.", "known_errors": "Such calculations failed our test of whether they predict a measured selectivity. A kinetic rule, which we fixed beforehand, turned their energies into a call of growth on one surface, on the other, or with no selectivity. It was right for 22 of 50 published cases (44%), where always saying “no selectivity” is right for 25. Of the 25 selective cases it got 6 and had 3 backwards, and it called 9 of the other 25 selective. Where all the functionals agreed it was right for 19 of 38. On 24 further cases it got 11, as does that same guess. This tests the slabs, the energies and that rule together, and says nothing of any one energy's accuracy. The simpler comparisons of rates that are given here weren't tested themselves, and neither they nor the methods' agreement should be read as a forecast of whether or where a film grows. Each surface is one small, ideal patch, which is taken to stay as it is. A rate is that of the most reactive site that was found, however scarce, so a face with few such sites can seem as reactive as one with many. Steps, grain boundaries, dirt, later reactions, the precursor's decomposition in the gas and the growth of nuclei are left out, so a ratio of first steps' rates isn't a film's selectivity. This method's transition states missed our check against measurements: r²SCAN+rVV10 put 18 of 19, mostly of small molecules on silicon and metals, lower against the gas than experiments do, and was off by 0.38 eV on average (76% of their mean size, or 3.7 decades in a rate at 250 °C), and rev-vdW-DF2 by 0.30 eV (59%). A second check judged r²SCAN+rVV10's mean errors by pass marks that we fixed beforehand. Its measurements are mostly of small molecules, and its desorptions mostly of weakly bound ones, near 200 K. The 55 free-energy barriers to desorption from metals were 22% off, mostly too high, which passes, but is no better than guessing one value for all (rev-vdW-DF2 was 30% off, mostly too low, and misses). Without Au and Ag r²SCAN+rVV10's error is 32%, which would miss. The 31 on bare oxides and graphite were 18% off, which passes (rev-vdW-DF2 was 29% off, and misses). The 20 prefactors of desorption were 1.5 decades off, mostly too high, which only just passes, but is no better than guessing one value for all. The 16 free-energy barriers to a first reaction on metals were 26% off, mostly too low, which misses (rev-vdW-DF2 was 26% off, mostly too low, and misses). The 14 free-energy barriers to a layer's decomposition on metals were 51% off, mostly too high, which misses, and is no better than guessing one value for all (rev-vdW-DF2 was 50% off, and misses). The worst was four times too high, in a perfect layer that left its fragments no free site, and 3 more layers gave no value. The 10 chances that a precursor reacts at a collision were 4.2 decades off, too high in 8, which misses, and is no better than guessing one value for all (rev-vdW-DF2 was 4.0 decades off, too high in 8, and misses). About half of those references are our estimates from the dose that saturates a face, whereas the calculation is for its best site. The 12 chances that H₂ or CH₄ reacts at a collision with a metal were 1.6 decades off, too high in 12, which passes (rev-vdW-DF2 was 1.0 decades off, too high in 10, and passes). The 43 full layers' densities were 27% off, which misses. On metals the outcome was right for 42 of 43 molecules that react on heating, and 18 of 27 that leave whole, which misses. Another 5 of its slowest cases hadn't ended. No rate was checked for a precursor of Mo, Ru or Hf, on a native oxide, or for any precursor on a layer. The SiOCH slab may not be in its lowest form. ", "definitions": "Energies are electronic ones, in eV, with no zero-point term. A binding energy, a top and a reaction energy count from the surface and the molecule apart, and are negative where they lie lower. A reaction's top is its highest saddle, or what stands in for one, and its products may lie higher still. Its barrier is that top above the whole molecule's bound state, as it's given. No barrier was searched between that state and the gas or a path's start, so the desorption barrier is taken as the binding's size. A reaction's values are those of the site where its path was followed, and its product may lie lower at another. A table of the fastest reaction's rates takes each method's own fastest at each temperature. But on a layer each reaction's way in from the gas was followed too, and gives the top where it's the harder step. A layer's loss counts from the intact layer, with any co-reactant apart. It's that of one of the better-held molecules, so a weaker one may go sooner, and the last ones later. A method that has no value for it is given r²SCAN+rVV10's in the fates. Those and the uptakes are a freshly dosed layer's, before any co-reactant. A star marks what is bound to the surface, and ·H a molecule or ligand that has taken up a hydrogen.", "rates": {"about": "Rates are by transition-state theory, from each named method's energies on r²SCAN+rVV10's structures, with a value for each temperature. The spread is the range of the methods' logarithms. rev-vdW-DF2 and optB88-vdW are close kin, so their agreement shows little. Gases are ideal, with their translation, rigid rotation, symmetry number and spin. Calculated vibrations are r²SCAN+rVV10's harmonic ones, of the whole molecule and of the surface's light atoms that it engages. A small imaginary one counts as real, and any under 50 cm⁻¹ is raised to that. Estimated vibrations come from a rule of ours, which turns a gas's rigid motions into soft vibrations and is fitted to calculated ones, so their prefactors are only typical ones. On 919 calculated states, most of them outside that fit, it misses the free energy's thermal part by 12% on average (about 13-fold in a rate at 280 °C), and by far more with bulky ligands, so it's shifted to match a like calculated state where there is one. For a bulky precursor that is bonded or reacting on an insulator's layer, that shift instead comes from fits of ours to how tightly its structure is held, made on about 4,000 calculated states. With each face left out in turn, they miss those states' thermal part by 5% on average (about threefold in a rate at 250 °C). They're less sure in the most crowded states, and at a top that is no saddle. On a conductor's layer the same fits are used, and are less sure, since they were made on insulators. They're corrected there by half of their mean miss on the clean face, for that precursor or else for others. Every site is taken to cover 0.2 nm², to match the calculated one, to ignore its neighbours and to trap each molecule that strikes it while it's empty. Desorption follows from that by detailed balance. “At once” marks a constant over kT/h, about 10¹³ s⁻¹, where this theory fails and no spread is given. A reaction's rate is how fast an unreacted site is converted for good, if that were its only reaction. A product can fall back until its by-product leaves, or until a further step uses it up, which is assumed to take a second. Only the time that a site spends unreacted is counted, so a rate can exceed that step's. A reaction with no barrier, whose product lies below the bound molecule, is taken straight from the gas, with no wait as that molecule, so its rate is an upper limit. A layer's group that leaves as a molecule counts as lost only once it's in the gas. An H atom that splits off an arriving molecule on a metal is assumed not to return. The rate includes the wait for a molecule, so it can't exceed the collisions, and methods that all reach that limit may still differ on the barrier. Tunnelling, other conformers and a weakly bound molecule's free gliding are left out, so the spread isn't the whole error. These are single steps on an ideal face, and not rates of growth.", "celsius": [150, 250, 350], "pressures_Pa": {"precursor": 10, "inhibitor": 100}}, "surfaces": {"Ru(0001)": {"is": "bare Ru(0001)", "work_function_eV": {"r²SCAN+rVV10": 5.15}}, "SiOCH": {"is": "methylated amorphous SiO₂ (a model of SiOCH), with 2.8 Si–CH₃ and 1.4 OH per nm²", "note": "This is one patch of 1.5 nm² of one glass, whose sites differ from each other and from other patches'. It has strained small rings, and hollows about 5 Å deep. Its methyls are all on top, where a real low-k film also has them inside, and often pores.", "slab's_band_edges_from_the_vacuum_eV": {"r²SCAN+rVV10": {"highest_filled": -7.73, "lowest_empty": -1.43}, "HSE06-D3(BJ)": {"highest_filled": -8.57, "lowest_empty": -1.24}}}}, "precursor_on_the_clean_surfaces": {"Ru(0001)": {"cell": "1.01 nm², 64 atoms before the gas, 3×3 k-points and 510 eV", "doubts": ["Some of these results are doubtful; see the notes after them."], "whole_molecule": {"held_by": "3 bonds between its Ru and the face's Ru and 5 bonds between its C and the face's Ru", "shortest_distances_Å": {"its Ru to the face's Ru": 2.56, "its C to the face's Ru": 2.14}, "its_most_stretched_bond": "Ru–C, by 114%", "bader_charge_of_the_bound_molecule_e": -0.38, "binding_energy_eV": {"r²SCAN+rVV10": -3.15, "rev-vdW-DF2": -2.7, "optB88-vdW": -2.62, "spread": "0.53 eV (17%)"}, "vibrations": "calculated", "desorption": {"log10_prefactor_per_second_at_250_C": 18.1, "log10_rate_constant_per_second": {"r²SCAN+rVV10": [-20.3, -13.0, -8.0], "rev-vdW-DF2": [-15.0, -8.6, -4.3], "optB88-vdW": [-14.0, -7.9, -3.7], "spread": [6.3, 5.1, 4.3]}}}, "fastest_reaction_by_r²SCAN+rVV10_at_250_C": {"equation": "Ru(EtCp)₂ → C₁₄H₁₇Ru* + H*, by C–H scission", "doubts": ["Its top is the highest structure on the lowest way through all that DFT's search calculated, and may be no true saddle.", "Some of these results are doubtful; see the notes after them."], "sort": "scission of one of its C–H bonds", "lengths_at_its_top_Å": {"C–H, parting": 1.44}, "bader_charge_of_the_gas's_atoms_at_its_end_e": -0.59, "reaction_energy_eV": {"r²SCAN+rVV10": -3.94, "rev-vdW-DF2": -3.44, "optB88-vdW": -3.31, "spread": "0.63 eV (16%)"}, "vibrations": "calculated", "log10_prefactor_per_second_at_250_C": 13.0, "notes_on_the_results": {"doubts": ["An approximate top stands in for its transition state, so its rate is rough.", "On its path the molecule comes near its periodic image, so the values include that contact."]}}, "other_reactions": [{"equation": "Ru(EtCp)₂ → Ru(EtCp)* + EtCp*", "no_result": "DFT followed it, but its top, its product or its rate was unsound, so its values are left out. As calculated it wasn't clearly faster than those that are given, though it might be."}], "notes_on_the_results": {"doubts": ["The bound molecule comes within 2.3 Å of its periodic image, so its energy includes that contact.", "The bound molecule has a bond far longer than in the gas (Ru–C, by 114%), so it's only loosely called whole. Its binding, and the barriers that count from it, are those of a molecule that has already opened or partly come apart."]}}, "SiOCH": {"cell": "1.45 nm², 109 atoms before the gas, 1×1 k-points and 540 eV", "whole_molecule": {"held_by": "no bond or hydrogen bond, going by distances", "shortest_distances_Å": {"its C to the face's H": 2.1}, "bader_charge_of_the_bound_molecule_e": 0.03, "binding_energy_eV": {"r²SCAN+rVV10": -0.84, "rev-vdW-DF2": -0.77, "optB88-vdW": -1.1, "HSE06-D3(BJ)": -0.97, "ωB97M-V": -0.9, "spread": "0.33 eV (39%)"}, "vibrations": "calculated", "desorption": {"log10_prefactor_per_second_at_250_C": 17.3, "log10_rate_constant_per_second": {"r²SCAN+rVV10": [8.6, 10.3, 11.4], "rev-vdW-DF2": [9.3, 10.9, 11.9], "optB88-vdW": [5.5, 7.8, 9.3], "HSE06-D3(BJ)": [7.0, 9.0, 10.3], "ωB97M-V": [7.8, 9.6, 10.8], "spread": [3.8, 3.1, 2.6]}}}, "fastest_reaction_by_r²SCAN+rVV10_at_250_C": {"equation": "O–H* + Ru(EtCp)₂ → O–Ru(EtCp)* + EtCpH", "doubts": ["Some of these results are doubtful; see the notes after them."], "sort": "exchange of its EtCp with the face's O–H", "lengths_at_its_top_Å": {"O–H, parting": 1.24, "H–C, forming": 1.35, "Ru–O, forming": 2.17}, "reaction_energy_with_the_by_product_in_the_gas_eV": {"r²SCAN+rVV10": 1.98, "rev-vdW-DF2": 1.89, "optB88-vdW": 1.57, "HSE06-D3(BJ)": 1.96, "ωB97M-V": 2.02, "spread": "0.45 eV (23%)"}, "desorption_barrier_of_the_by_product_eV": {"r²SCAN+rVV10": 1.73, "rev-vdW-DF2": 1.62, "optB88-vdW": 1.71, "HSE06-D3(BJ)": 1.57, "ωB97M-V": 1.57, "spread": "0.16 eV (9%)"}, "vibrations": "calculated", "log10_prefactor_per_second_at_250_C": 12.2, "notes_on_the_results": {"doubts": ["A stretch of its way has no located saddle, and a higher one may lie there."]}}}}, "inhibitor_on_the_clean_surfaces": {"Ru(0001)": {"cell": "1.01 nm², 64 atoms before the gas, 3×3 k-points and 570 eV", "whole_molecule": {"held_by": "2 bonds between its S and the face's Ru", "shortest_distances_Å": {"its S to the face's Ru": 2.3}, "bader_charge_of_the_bound_molecule_e": -0.02, "binding_energy_eV": {"r²SCAN+rVV10": -1.94, "rev-vdW-DF2": -1.66, "optB88-vdW": -1.61, "spread": "0.33 eV (17%)"}, "vibrations": "calculated", "desorption": {"log10_prefactor_per_second_at_250_C": 18.5, "log10_rate_constant_per_second": {"r²SCAN+rVV10": [-3.5, 0.7, 3.5], "rev-vdW-DF2": [-0.3, 3.3, 5.8], "optB88-vdW": [0.4, 3.9, 6.2], "spread": [3.9, 3.2, 2.7]}}}, "fastest_reaction_by_r²SCAN+rVV10_at_250_C": {"equation": "CF₃C₂H₄SH → C₃H₄F₃S* + H*, by S–H scission", "doubts": ["Some of these results are doubtful; see the notes after them."], "sort": "scission of its S–H bond", "bader_charge_of_the_gas's_atoms_at_its_end_e": -0.55, "reaction_energy_eV": {"r²SCAN+rVV10": -3.33, "rev-vdW-DF2": -2.95, "optB88-vdW": -2.82, "spread": "0.51 eV (15%)"}, "vibrations": "calculated", "notes_on_the_results": {"doubts": ["No barrier was found on the path to its product, so its rate is an upper limit."]}}, "other_reactions": [{"equation": "CF₃C₂H₄SH → C₃H₄F₃S* + H*, by C–H scission", "doubts": ["Some of these results are doubtful; see the notes after them."], "r²SCAN+rVV10": {"reaction_energy_eV": -2.29}, "notes_on_the_results": {"doubts": ["Its reaction energy is that of a lower form of the product, to which no way was calculated."]}}]}, "SiOCH": {"cell": "1.45 nm², 109 atoms before the gas, 1×1 k-points and 570 eV", "whole_molecule": {"held_by": "1 hydrogen bond between its S and the face's H", "shortest_distances_Å": {"its S to the face's H": 2.28}, "bader_charge_of_the_bound_molecule_e": 0.02, "binding_energy_eV": {"r²SCAN+rVV10": -0.74, "rev-vdW-DF2": -0.65, "optB88-vdW": -0.91, "HSE06-D3(BJ)": -0.74, "ωB97M-V": -0.74, "spread": "0.26 eV (35%)"}, "vibrations": "calculated", "desorption": {"log10_prefactor_per_second_at_250_C": 17.3, "log10_rate_constant_per_second": {"r²SCAN+rVV10": [9.9, 11.3, 12.3], "rev-vdW-DF2": [10.9, 12.1, 13.0], "optB88-vdW": [7.9, 9.7, 10.9], "HSE06-D3(BJ)": [9.9, 11.3, 12.3], "ωB97M-V": [9.8, 11.3, 12.2], "spread": [3.0, 2.4, 2.1]}}}, "fastest_reaction_by_r²SCAN+rVV10_at_250_C": {"equation": "OH* + CF₃C₂H₄SH → C₃H₄F₃S* + H₂O", "sort": "condensation of its S–H with the face's O–H group", "lengths_at_its_top_Å": {"S–H, parting": 1.77, "Si–O, parting": 1.79, "H–O, forming": 1.11, "Si–S, forming": 2.45}, "reaction_energy_with_the_by_product_in_the_gas_eV": {"r²SCAN+rVV10": 0.43, "rev-vdW-DF2": 0.41, "optB88-vdW": 0.32, "HSE06-D3(BJ)": 0.32, "ωB97M-V": 0.41, "spread": "0.11 eV (26%)"}, "the_same_with_the_product_settled_to_a_lower_form_which_the_rates_do_not_use_eV": {"r²SCAN+rVV10": 0.3, "rev-vdW-DF2": 0.28, "optB88-vdW": 0.14, "HSE06-D3(BJ)": 0.18, "ωB97M-V": 0.27, "spread": "0.16 eV (53%)"}, "desorption_barrier_of_the_by_product_eV": {"r²SCAN+rVV10": 0.37, "rev-vdW-DF2": 0.33, "optB88-vdW": 0.39, "HSE06-D3(BJ)": 0.33, "ωB97M-V": 0.34, "spread": "0.06 eV (16%)"}, "vibrations": "calculated", "log10_prefactor_per_second_at_250_C": 11.7}, "other_reactions": [{"equation": "CF₃C₂H₄SH → C₃H₄F₃S* + H*, by S–H scission, opening one of the face's Si–O bonds", "r²SCAN+rVV10": {"reaction_energy_eV": 0.21}, "notes_on_the_results": {"doubts": ["At 250 °C its product mostly falls back."]}}]}}, "inhibitor_layers": {"Ru(0001)": {"form": "a layer of C₃H₄SF₃ from CF₃C₂H₄SH, held by S–Ru bonds (CF₃C₂H₄SH → C₃H₄SF₃* + ½ H₂)", "molecules_in_the_cell": 9, "molecules_per_nm2": 5.7, "height_Å": 6.9, "bonds_to_the_face": {"S–Ru": {"for_each_molecule": 2.9, "mean_Å": 2.38}}, "share_of_the_face_hidden_from_above": 1.0, "widest_opening_from_above_Å": 0.1, "widest_opening_with_one_missing_Å": 2.9, "energy_of_adding_the_first_eV": {"r²SCAN+rVV10": -2.68, "rev-vdW-DF2": -2.43, "optB88-vdW": -2.36, "spread": "0.32 eV (12%)"}, "loss_by_heat": {"equation": "C₃H₄F₃S* → C₃H₄F₃* + S*", "doubts": ["Some of these results are doubtful; see the notes after them."], "reaction_energy_eV": {"rev-vdW-DF2": 0.36, "optB88-vdW": 0.33}, "vibrations": "calculated and estimated", "log10_rate_of_crossing_its_top_per_molecule_per_second": {"rev-vdW-DF2": [3.8, 5.6, 6.8], "optB88-vdW": [4.1, 5.8, 7.0]}, "notes_on_the_results": {"doubts": ["By r²SCAN+rVV10 at 250 °C its product mostly falls back, so its rate of crossing is an upper limit on its decomposing by this path.", "In C₃H₄F₃S* → C₃H₄F₃* + S* nothing was followed to the gas. Its products lie where the path ended, which may be far above their lowest places. So the molecule may decompose nearly as fast as it crosses that top.", "The layer is crowded, in that its weakest molecule gains 1.0 eV less than a lone one in r²SCAN+rVV10. Any one molecule's loss can relieve that, so a fast loss may only thin the layer."]}}}, "SiOCH": {"no_layer": "No layer was built, since by r²SCAN+rVV10 the whole molecule leaves within a second even at 100 °C, and no reaction that was found would leave a lasting product within an hour at 1 kPa and up to 400 °C."}}, "precursor_on_a_full_layer": {"Ru(0001)": {"note": "These take the layer as given, though r²SCAN+rVV10 doesn't show it to stay at 150 or 250 or 350 °C.", "cell": "1.57 nm², with 199 atoms in the slab and its layer, 2×2 k-points and a cutoff of 570 eV", "not_searched": ["The clean face's reaction Ru(EtCp)₂ → Ru(EtCp)* + EtCp* wasn't searched here."], "whole_molecule": {"held_by": "no bond or hydrogen bond, going by distances", "shortest_distances_Å": {"its H to an inhibitor's F": 2.51}, "height_of_its_Ru_above_the_undisturbed_layer's_highest_heavy_atom_Å": 3.2, "bader_charge_of_the_bound_molecule_e": 0.17, "binding_energy_eV": {"r²SCAN+rVV10": -0.55, "rev-vdW-DF2": -0.46, "optB88-vdW": -0.75, "spread": "0.29 eV (53%)"}, "vibrations": "estimated", "desorption": {"log10_rate_constant_per_second": {"r²SCAN+rVV10": ["at once", "at once", "at once"], "rev-vdW-DF2": ["at once", "at once", "at once"], "optB88-vdW": [10.7, 12.2, 13.1]}}}}}, "precursor_on_a_layer_with_one_molecule_missing": {"Ru(0001)": {"note": "These take the layer as given, though r²SCAN+rVV10 doesn't show it to stay at 150 or 250 or 350 °C.", "cell": "1.57 nm², with 188 atoms in the slab and its layer, 2×2 k-points and a cutoff of 570 eV", "not_searched": ["The clean face's reaction Ru(EtCp)₂ → Ru(EtCp)* + EtCp* wasn't searched here."], "whole_molecule": {"held_by": "no bond or hydrogen bond, going by distances", "shortest_distances_Å": {"its C to an inhibitor's H": 2.45}, "height_of_its_Ru_above_the_undisturbed_layer's_highest_heavy_atom_Å": 2.3, "bader_charge_of_the_bound_molecule_e": 0.07, "binding_energy_eV": {"r²SCAN+rVV10": -0.79, "rev-vdW-DF2": -0.63, "optB88-vdW": -0.95, "spread": "0.32 eV (41%)"}, "vibrations": "estimated", "desorption": {"log10_prefactor_per_second_at_250_C": 18.2, "log10_rate_constant_per_second": {"r²SCAN+rVV10": [10.2, 11.7, 12.8], "rev-vdW-DF2": [12.1, "at once", "at once"], "optB88-vdW": [8.2, 10.2, 11.4], "spread": [3.9, null, null]}}}, "fastest_reaction_by_r²SCAN+rVV10_at_250_C": {"equation": "Ru(EtCp)₂ → C₁₄H₁₇Ru* + H*, by C–H scission", "doubts": ["Some of these results are doubtful; see the notes after them."], "sort": "scission of one of its C–H bonds", "lengths_at_its_top_Å": {"C–H, parting": 1.66}, "reaction_energy_eV": {"r²SCAN+rVV10": 0.5, "rev-vdW-DF2": 0.96, "optB88-vdW": 0.55, "spread": "0.46 eV (92%)"}, "vibrations": "estimated", "log10_prefactor_per_second_at_250_C": 12.2, "notes_on_the_results": {"doubts": ["By r²SCAN+rVV10 at 250 °C its H could return within a second, so its rate holds only if that H is carried off.", "The search met a form of the layer that lies 0.25 eV below the one that it was given, and its energies count from that."]}}, "notes_on_the_results": {"doubts": ["The search met a form of the layer that lies 0.25 eV below the one that it was given, and its energies count from that."]}}}, "comparison": {"about": "These are calculated steps on ideal slabs, and no forecast of whether or where a film grows, even where the methods agree. A rule that we built on such steps called 22 of 50 published cases of selective deposition rightly (44%), where always saying “no selectivity” gets 25. What follows comes from the same states as the rates above. The precursor's uptake is how often an empty site gains it for at least a second. Where the bound molecule stays that long, every collision is assumed to count, less any that a calculated saddle before that state turns back. Otherwise it's the collisions times the chance of its likeliest reaction that leaves its central atom there. It has a range where a product can fall back or carry that atom off, or where the whole molecule, if it ignored its neighbours, would fill most sites but leaves within a second, as the further step that uses that state up takes a second or no time. Where r²SCAN+rVV10 has a by-product leave within that second, its calculated exit is the further step, and gives no range. By our own criterion the inhibitor stays where a lone molecule takes the layer's form within 100 s at 100 Pa, and then can't return to the gas within a second. A form that loses an H to a metal, or an acidic one to a bare metallic nitride's N or a metal's adsorbed O (whose hop to the metal is assumed), stays instead unless it's over 0.2 eV uphill in free energy, with that H adsorbed or gone as H₂ at 0.1 Pa, and always where we lack the H's energy. The layer is then taken to be complete, unless heat removes one of its molecules, or takes one over the top of a scission on a metal (other than a β hydrogen's), within a second, which may only thin it, and the precursor then has no rate. Nor has it where a form that wouldn't last crosses such a top, or loses one of two fragments other than H, sooner than it returns to the gas. Otherwise, where no form stays the surface is taken to be clean, though a few molecules may still break there, and where only another form does, whose layer wasn't calculated, the precursor has no rate. A layer is full by our own cut-off on what a further molecule gains, and a missing molecule's site is as it was before the inhibitor came. Further bonds, cross-links and reactions of a molecule's leftover ligands are left out, and only a few sorts of loss were searched. A form that has given off a by-product is assumed not to return, though on a hydroxylated oxide it might, by taking a neighbouring OH's proton.", "the_inhibitor's_fate": {"Ru(0001)": {"r²SCAN+rVV10": ["thins or decomposes", "thins or decomposes", "thins or decomposes"], "rev-vdW-DF2": ["thins or decomposes", "thins or decomposes", "thins or decomposes"], "optB88-vdW": ["thins or decomposes", "thins or decomposes", "thins or decomposes"]}, "SiOCH": {"r²SCAN+rVV10": ["reacts too slowly to stay", "reacts too slowly to stay", "reacts too slowly to stay"], "rev-vdW-DF2": ["reacts too slowly to stay", "reacts too slowly to stay", "reacts too slowly to stay"], "optB88-vdW": ["reacts too slowly to stay", "reacts too slowly to stay", "reacts too slowly to stay"], "HSE06-D3(BJ)": ["reacts too slowly to stay", "reacts too slowly to stay", "reacts too slowly to stay"], "ωB97M-V": ["reacts too slowly to stay", "reacts too slowly to stay", "reacts too slowly to stay"]}}, "log10_of_the_precursor's_uptake_on_Ru(0001)_over_that_on_SiOCH": {"without the inhibitor": {"r²SCAN+rVV10": ["18.8 to 22.8", 18.6, 15.6], "rev-vdW-DF2": ["19.1 to 22.0", 17.8, 15.0], "optB88-vdW": ["14.4 to 18.1", 14.7, 12.4], "spread": [4.7, 3.9, 3.2]}}, "at_250_C": {"without the inhibitor": "By r²SCAN+rVV10, on Ru(0001) the precursor binds by 3.2 eV and stays, and is assumed to be taken up at every collision, which is an upper limit, as any barrier on its way in is left out. On Ru(0001) its bound state already has a bond far longer than in the gas, and so is partly reacted. On SiOCH the precursor is taken up by reacting (O–H* + Ru(EtCp)₂ → O–Ru(EtCp)* + EtCpH), at under 10^-10 s⁻¹. On SiOCH part of that reaction's way has no calculated top, so the rate may be too high. Its calculated uptake is at least tenfold faster on Ru(0001) by all 3 methods."}}, "run_times": {"about": "Measured hours of all the calculations that this pair draws on, most of which other records share. A card is a GPU.", "programs": ["dft", "dft", "PET-MAD-S 1.6.0", "dft-python", "simple-dftd3 1.7"], "r²SCAN+rVV10": {"core_hours": 1873.5, "card_hours": 0.3}, "rev-vdW-DF2": {"core_hours": 313.57}, "optB88-vdW": {"core_hours": 353.73}, "HSE06-D3(BJ)": {"core_hours": 15.58, "card_hours": 0.03}, "ωB97M-V": {"core_hours": 23.59, "card_hours": 0.09}, "searches, and other runs": {"core_hours": 802.35, "card_hours": 0.22}}}